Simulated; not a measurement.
{"property": "migration barrier, by several methods", "host": "TiO2", "host_structure": "anatase", "defect": "interstitial Cl", "charge": 1, "unpaired_electrons": 0, "definition": "The highest point of the lowest path that was found on which the guest can travel without end in at least one direction, counted from the defect's lowest form (a form is a relaxed local minimum), at a fixed charge and spin. As for diffusion in equilibrium, the path needn't pass through that form, though a guest that starts there has to get out of it first. The guest may take a host atom's site while that atom stays beside it (within 3.3 Å for the lowest form, unless the path has a lower one, and about 4.7 Å on the way, or 0.3 Å more in the larger cell). It leaves out the energy to form the defect, and any trapping at others. That path is r²SCAN's, for travel within the (0 0 1) plane. A rough first look in r²SCAN tried the charges +1 and −1. This one was taken as the lowest of those over part of the gap. It needn't be the stable one at a given Fermi level.", "in_every_method": "The structures are r²SCAN's, in fixed supercells on the host's r²SCAN lattice, and the other methods' values are at those. A method shares the doubts of those that it builds on. There is no zero-point, thermal or spin–orbit term, and the two functionals have no added dispersion term. The values are for supercells with no spin polarisation, and a state with opposite moments on two parts of the defect can be lower. A charged cell has a uniform background, and no correction, which would nearly cancel in a barrier.", "check_against_measurements": "The only measured barriers of interstitials in oxides were of H, Li and He in TiO₂, SnO₂ and In₂O₃. The methods agreed far better with each other than with those. The search can miss a lower form or path, which no later method would mend, and a measured barrier can include trapping or be along a harder direction.", "methods": [{"method": "r²SCAN", "program": "dft", "how": "Plane-wave PAW DFT, on the host's r²SCAN lattice, with the supercell fixed and all atoms free. Forms were relaxed from many starts and joined by climbing-image elastic bands, in r²SCAN at 420 eV, in 96 sites with one mean-value k-point. The search then went on from its low forms and hops in 216 sites with one mean-value k-point. In all it took 143 relaxations and 105 bands in r²SCAN. r²SCAN's barrier is from single points on the deciding structures, at 520 eV with 2×2×2 k-points. Those runs were made earlier, and aren't among the times below.", "known_error": "It missed 5 measured barriers in oxides by 0.42 eV on average (at worst 1.16 too low).", "barrier_eV": 1.09}, {"method": "HSE06", "program": "dft", "how": "r²SCAN's value, plus the change from r²SCAN to HSE06 in self-consistent single points, in 96 sites at 520 eV with one mean-value k-point.", "known_error": "It missed 5 measured barriers in oxides by 0.44 eV on average (at worst 1.17 too low).", "barrier_eV": 0.96}, {"method": "RPA+ on r²SCAN's orbitals", "program": "dft", "how": "r²SCAN's value, plus the change from r²SCAN to exact exchange with random-phase correlation and a local short-range correction, evaluated once on r²SCAN's orbitals. That is for the whole cell of 96 sites at 500 eV, without the cores' correlation, at the one k-point (½, ½, 0).", "known_error": "It missed 5 measured barriers in oxides by 0.47 eV on average (at worst 1.16 too low). Another k-point moved its change by up to 0.24 eV in a test with a small gap, and by 0.03 or less in four others.", "barrier_eV": 1.13, "each_run_with_its_scf": ["26.3 minutes on 32 vCPUs, with 25 GiB", "26.6 minutes on 32 vCPUs, with 24 GiB"]}, {"method": "RPA+ on HSE06's orbitals", "program": "dft", "how": "HSE06's value, plus the change from HSE06 to exact exchange with random-phase correlation and a local short-range correction, evaluated once on HSE06's orbitals. That is for the whole cell of 96 sites at 500 eV, without the cores' correlation, at the one k-point (½, ½, 0).", "known_error": "It missed 5 measured barriers in oxides by 0.47 eV on average (at worst 1.16 too low). Other k-points moved its change by up to 0.05 eV in five hops in Si and Ge.", "barrier_eV": 1.08, "each_run_with_its_scf": ["32.5 minutes on 32 vCPUs, with 34 GiB", "31.4 minutes on 32 vCPUs, with 34 GiB"]}, {"method": "CCSD(T) embedded in RPA+", "program": "dft", "how": "The value in RPA+ on HSE06's orbitals, plus the change when coupled cluster with singles, doubles and perturbative triples replaces it for 78 electrons on and around 1 Cl, 3 O and 6 Ti, in the same cell and at the same k-point. It keeps about 8 to 11 virtual natural orbitals for each occupied one, with an MP2 correction for more. The rest of the crystal stays in RPA+.", "known_error": "It missed 5 measured barriers in oxides by 0.46 eV on average (at worst 1.13 too low). A larger region or more virtual orbitals moved it by up to 0.03 eV in five simple closed-shell hops.", "barrier_eV": 1.11, "each_run_with_its_scf_and_rpa": ["100.2 minutes on 60 vCPUs, with 42 GiB", "84.8 minutes on 60 vCPUs, with 42 GiB"]}], "warnings_in_those_runs": {"correlation_precision": "With these settings, the correlated method runs partly below double precision."}, "structures": {"about": "r²SCAN's places in the smaller cell, in Å, of the atoms near the change, at the minimum and then at the saddle, where like atoms are paired by nearness. The saddle needn't lie beside the minimum, so the arrows needn't show a single hop, and an atom's periodic image may be nearer to the guest than the place that is shown. A star marks CCSD(T)'s region.", "unit_cell_ang": [[3.778, 0.0, 0.0], [0.0, 3.778, 0.0], [0.0, 0.0, 9.583]], "supercell_ang": [[-7.556, -7.556, 0.0], [7.556, -7.556, 0.0], [0.0, 7.556, 9.583]], "atoms": ["Cl* 0.00 0.00 0.00 → 0.17 0.15 -0.80", "O* 0.00 -2.60 0.37 → -0.56 -0.11 0.64", "O* 0.00 -4.06 0.40 → 0.00 -3.17 0.36", "Ti* -2.24 0.46 -0.11 → -2.22 0.43 -0.14", "Ti* -1.96 -3.33 -0.04 → -1.88 -3.33 -0.05", "Ti* 1.96 -3.33 -0.04 → 1.91 -3.29 -0.02", "Ti* 0.00 -3.33 2.38 → 0.00 -3.30 2.37", "Ti* -0.01 0.46 2.46 → -0.05 0.49 2.50", "O* -1.89 0.47 1.87 → -1.97 0.58 2.20", "Ti* 2.24 0.46 -0.11 → 2.32 0.46 -0.08", "O 2.04 0.44 -2.06 → 2.05 0.42 -2.13", "O -2.25 -1.47 -0.51 → -2.18 -1.50 -0.56", "O 1.88 -3.33 1.94 → 1.88 -3.31 1.94", "O -1.88 -3.33 1.94 → -1.88 -3.33 1.93", "O -2.06 -5.25 -0.49 → -1.78 -5.22 -0.45", "O 2.06 -5.25 -0.49 → 1.85 -5.23 -0.43", "O 1.89 0.47 1.87 → 1.79 0.45 1.71", "O 0.00 -1.43 2.82 → 0.01 -1.45 2.85", "O 0.00 -1.36 -2.80 → -0.04 -1.46 -2.89", "O 2.25 -1.47 -0.51 → 2.25 -1.48 -0.47", "O 0.00 -5.24 2.84 → 0.00 -5.20 2.80", "O -2.05 0.44 -2.06 → -2.23 0.43 -2.09", "O 1.95 2.31 -0.44 → 2.00 2.31 -0.47", "O 0.00 2.26 -2.79 → -0.03 2.22 -2.81", "O -1.95 2.31 -0.44 → -1.87 2.26 -0.43", "O 0.00 -6.99 0.41 → 0.02 -7.15 0.42", "Ti 1.92 -1.47 -2.43 → 1.94 -1.51 -2.48", "O 1.74 -3.35 -2.00 → 1.77 -3.34 -2.01", "O -1.75 -3.35 -2.00 → -1.83 -3.36 -2.06", "Ti -1.92 -1.47 -2.43 → -1.97 -1.50 -2.49", "Ti 1.88 2.33 -2.44 → 1.89 2.35 -2.45"]}, "run_times": ["r²SCAN single point, in the DFT code, 2 runs (97 atoms): 13 s each on 16 vCPUs (AMD EPYC).", "HSE06 single point, in the DFT code, 2 runs (97 atoms): 71 to 83 s each on 16 vCPUs (AMD EPYC).", "RPA+ single point on r²SCAN's orbitals, in the DFT code, 2 runs (97 atoms): 1,581 to 1,598 s each on 32 vCPUs (AMD EPYC).", "RPA+ single point on HSE06's orbitals, in the DFT code, 2 runs (97 atoms): 1,887 to 1,949 s each on 32 vCPUs (AMD EPYC).", "CCSD(T) within RPA+ single point on HSE06's orbitals, in the DFT code, 2 runs (97 atoms): 5,087 to 6,015 s each on 60 vCPUs (Intel Xeon)."]}